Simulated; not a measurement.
{"property": "hyperfine couplings of a paramagnetic defect, as ESR and ENDOR would see them", "host": "monoclinic HfO₂", "formula": "HfO2", "defect": "an interstitial O", "symbol": "O_i", "charge": 1, "spin_S": "1/2", "method": "Every coupling is calculated by DFT, and not measured, in the plane-wave PAW program VASP 6.6.1 (a patched build), with the tensors as in Szász, Hornos, Marsman and Gali (Phys. Rev. B 88, 075202). Each is under its method's name: the screened hybrid HSE06; DD-PBE0, an unscreened hybrid with a share of 1/ε∞ = 0.22 of exact exchange (with ε∞ from r²SCAN in our DFT code); the meta-GGA r²SCAN; or the GGA PBEsol. With less exact exchange a trapped carrier tends to spread further. The cell has 144 sites, on r²SCAN's lattice from our DFT code, with the Γ point alone, a cutoff of 400 eV and the PAW files Hf_sv and O. The starting structure and the spin came from an earlier search over sites, shapes and spins, in r²SCAN and HSE06 in our DFT code. HSE06 relaxed it at that spin, aiming at forces under 0.05 eV/Å. Each method was then made self-consistent at that one structure and spin, from HSE06's orbitals. The contact term includes VASP's perturbative term for the core's polarisation at O, which VASP finds with a GGA's potential in every method. It leaves out the frozen core's polarisation at Hf. No quadrupole coupling is given for Hf, as the field gradient there depends too much on the PAW file or on spin–orbit coupling. The calculation is scalar-relativistic, with no spin–orbit coupling, and so has no g shift and no orbital term. It has no vibrations either. Nuclear spins, moments and abundances are from EasySpin's table, after Stone (IAEA INDC(NDS)-0658 and 0650).", "lab_check": "For nuclei other than transition-metal guests' own, the method passed its check against 73 measured couplings of 45 centres: HSE06's median error in a coupling's size was 7%, with 65 within 30%. DD-PBE0's was 7%, r²SCAN's 10% and PBEsol's 19%. HSE06's median error in 16 measured quadrupole couplings' sizes was 8%, and 58 of 71 centres had the point group of their source's model. Signs weren't checked, and many of the measured values were read from abstracts or from others' tables. Another 8 measured centres have no finished calculation.", "known_error": "In tests in HSE06 on a few centres, the largest coupling of the atom with the most spin changed by up to 7% in a cell twice as large (5 centres, in SiC, AlN, Si₃N₄ and HfO₂), by up to 3% with a higher cutoff and finer grids (9 centres), and by under 1% when relaxed further (10). In the first two of those tests, weaker couplings changed by up to 11% and 6%. All of those were at the Γ point. For five more centres in smaller cells of InGaZnO₄, In₂O₃ and ZnO, three of them at a mean-value point, the higher cutoff and finer grids changed none by over 4%. In narrower gaps the spin reaches further, and the errors are larger: for Se⁺ in Si, in PBEsol, 512 sites on a mesh changed the nearest Si's coupling by about 20%, and a weaker one by over a factor of two. Each PAW file was tested on a few small radicals or free ions, against all-electron X2C in PySCF in the same functional, with the coupling's operator by our own code. Each isotope below has VASP's error in a for the worst test with s-like spin, and for the worst with pure p or d spin, whose a comes from polarisation alone, where there was such a test. Those errors are percentages of the all-electron HSE06 value, and a positive one lies on the side away from zero. With p or d spin, much of r²SCAN's and PBEsol's difference from HSE06 in a is this error in the core's treatment, so b and the atoms' spins compare the functionals more fairly. The field gradients weren't tested in that way. Quadrupole couplings of B, Zn, Ga, Ge and In may be somewhat off. Searching 61 defects again, with three times the random moves, found a lower state at 7 of their 183 stable charges (4%).", "definitions": "Couplings are for H = S·A·I, with the state's whole spin S, and include the sign of the isotope's magnetic moment. The isotropic part a is the contact term. The axial part b is half of the dipolar principal value of largest size, so an axial tensor has a + 2b along its axis and a − b across it. At g = 2, 28.0 MHz splits a line by 1 mT. Vzz is the electric field gradient's principal value of largest size, and η is |Vxx − Vyy|/|Vzz|. In the methods other than HSE06, b and Vzz are from the principal values whose axes lie nearest to HSE06's. An atom's spin is the net spin, in electrons, of all the space that is nearer to it than to any other atom, so a vacancy's is shared among its neighbours. The parts by angular momentum are those within its PAW sphere, which misses much of a diffuse orbital and can take in some of a neighbour's. Places are in Å from the defect's middle. They and the axes are in the Cartesian frame of the primitive cell below. A small v is a vacancy.", "structure_in_HSE06": {"in_words": "One O lies between the sites, with 1 O at 1.38 Å and 3 Hf at 2.17 to 2.77 Å.", "atoms_as_element_x_y_z_spin": ["O 0.00 0.00 0.00 0.55", "O 0.27 -1.24 -0.52 0.14", "Hf 1.70 0.36 -1.29 -0.01", "O -0.04 1.47 -1.63 0.20", "O -0.08 -0.57 2.23 0.10", "O -0.56 2.16 1.11 0.00", "Hf -1.73 0.62 1.83 0.00", "O -2.45 -0.88 0.45 0.00", "O 2.61 -0.81 0.41 0.00", "Hf 1.18 -2.02 1.49 0.00", "O 2.29 1.75 0.18 0.00", "Hf -1.50 -2.47 -0.78 0.00"]}, "spin_on_all_atoms_by_element": {"HSE06": {"Hf": -0.03, "O": 1.03}, "DD-PBE0": {"Hf": -0.03, "O": 1.02}, "r²SCAN": {"Hf": -0.02, "O": 1.02}, "PBEsol": {"Hf": -0.01, "O": 1.01}}, "isotopes": {"¹⁷O": {"I": "5/2", "γ/2π_MHz/T": -5.774, "Q_barn": -0.0256, "natural_abundance_percent": 0.038, "tests_on_radicals": {"with s-like spin": {"all_electron_a_in_HSE06_MHz": -275, "VASP's_error_percent": {"HSE06": 3, "r²SCAN": 15, "PBEsol": 6}}, "with pure p spin": {"all_electron_a_in_HSE06_MHz": -58.8, "VASP's_error_percent": {"HSE06": 5, "r²SCAN": 69, "PBEsol": 19}}, "VASP's_error_in_b_in_HSE06_percent": 2}}, "¹⁷⁷Hf": {"I": "7/2", "γ/2π_MHz/T": 1.728, "Q_barn": 3.37, "natural_abundance_percent": 18.6, "tests_on_radicals": {"with pure d spin": "none", "with s-like spin": {"all_electron_a_in_HSE06_MHz": 511, "VASP's_error_percent": {"HSE06": 10, "r²SCAN": 10, "PBEsol": 12}}, "VASP's_error_in_b_in_HSE06_percent": -7}}}, "about_the_shells": "No symmetry was imposed on the runs. The approximate point group has those of the crystal's operations that keep the nearby atoms within 0.07 Å (0.2 Å in a flexible network, if its bonds match), and the main spins and their couplings within 15%, in HSE06 or on a mesh if one was run. Spins and tensors are averaged over it, since the supercell and its k-point often have less symmetry than the defect. Where they split like nuclei by more than that, the group found is too low. A shell is the nuclei of one element that lie about as far from the defect's middle and whose principal values match within about 5% of the largest, by symmetry or by chance. Its values are their mean, and its place, neighbours and axis are those of one of them. Only the defect's own atoms, those with the most spin and the most strongly coupled are given, and none that lies nearly as close to the defect's image in the next cell. The values are for one frozen structure, whose spin can be gathered on fewer atoms than ESR finds. A real centre that hops or tunnels between like distortions shows their average, and one on another of the host's sites may differ.", "approximate_point_group": "C1", "shells": [{"nucleus": "¹⁷O", "count": 1, "role": "the defect's own and the one with the most spin in HSE06", "place_Å": "0.00 0.00 0.00", "neighbours": "1 O at 1.38 Å and 3 Hf at 2.17 to 2.77 Å", "spin_on_each_atom": {"HSE06": 0.551, "DD-PBE0": 0.54, "r²SCAN": 0.495, "PBEsol": 0.451}, "spin_in_its_sphere_in_HSE06": {"s": 0.009, "p": 0.503}, "isotropic_a_MHz": {"HSE06": -43.7, "DD-PBE0": -39.8, "r²SCAN": -66.6, "PBEsol": -20.4}, "core's_part_of_a_in_HSE06_MHz": 88.4, "axial_b_MHz": {"HSE06": -102, "DD-PBE0": -101, "r²SCAN": -93.0, "PBEsol": -82.4}, "principal_values_in_HSE06_MHz": [-248, 59.6, 57.8], "axis_of_b_in_HSE06": "0.23 -0.34 0.91", "quadrupole_coupling_eQVzz/h_MHz": {"HSE06": 14.7, "DD-PBE0": 14.5, "r²SCAN": 13.8, "PBEsol": 12.6}, "η_in_HSE06": 0.97}, {"nucleus": "¹⁷O", "count": 1, "place_Å": "-0.04 1.47 -1.63", "from_the_nearest_atom_with_the_most_spin_Å": 2.2, "neighbours": "3 Hf at 2.07 to 2.13 Å and 1 O at 2.20 Å", "spin_on_each_atom": {"HSE06": 0.2, "DD-PBE0": 0.202, "r²SCAN": 0.21, "PBEsol": 0.207}, "spin_in_its_sphere_in_HSE06": {"s": 0.006, "p": 0.175}, "isotropic_a_MHz": {"HSE06": -34.7, "DD-PBE0": -32.8, "r²SCAN": -41.6, "PBEsol": -22.8}, "core's_part_of_a_in_HSE06_MHz": 29.0, "axial_b_MHz": {"HSE06": -34.0, "DD-PBE0": -34.2, "r²SCAN": -35.1, "PBEsol": -32.9}, "principal_values_in_HSE06_MHz": [-103, -0.83, -0.47], "axis_of_b_in_HSE06": "0.20 0.70 -0.69", "quadrupole_coupling_eQVzz/h_MHz": {"HSE06": -2.16, "DD-PBE0": -2.21, "r²SCAN": -2.33, "PBEsol": -2.26}, "η_in_HSE06": 0.48}, {"nucleus": "¹⁷O", "count": 1, "place_Å": "0.27 -1.24 -0.52", "from_the_nearest_atom_with_the_most_spin_Å": 1.38, "neighbours": "1 O at 1.38 Å and 3 Hf at 2.17 to 2.34 Å", "spin_on_each_atom": {"HSE06": 0.142, "DD-PBE0": 0.143, "r²SCAN": 0.143, "PBEsol": 0.146}, "spin_in_its_sphere_in_HSE06": {"s": 0.003, "p": 0.117}, "isotropic_a_MHz": {"HSE06": -18.4, "DD-PBE0": -16.9, "r²SCAN": -23.7, "PBEsol": -9.31}, "core's_part_of_a_in_HSE06_MHz": 21.5, "axial_b_MHz": {"HSE06": -29.7, "DD-PBE0": -29.5, "r²SCAN": -28.5, "PBEsol": -27.2}, "principal_values_in_HSE06_MHz": [-77.7, 14.2, 8.32], "axis_of_b_in_HSE06": "0.23 -0.39 0.89", "quadrupole_coupling_eQVzz/h_MHz": {"HSE06": -15.7, "DD-PBE0": -15.6, "r²SCAN": -15.4, "PBEsol": -14.4}, "η_in_HSE06": 0.25}, {"nucleus": "¹⁷O", "count": 1, "place_Å": "-0.08 -0.57 2.22", "from_the_nearest_atom_with_the_most_spin_Å": 2.3, "neighbours": "3 Hf at 2.05 to 2.13 Å and 1 O at 2.30 Å", "spin_on_each_atom": {"HSE06": 0.097, "DD-PBE0": 0.098, "r²SCAN": 0.11, "PBEsol": 0.113}, "spin_in_its_sphere_in_HSE06": {"s": 0.003, "p": 0.087}, "isotropic_a_MHz": {"HSE06": -23.0, "DD-PBE0": -22.1, "r²SCAN": -26.7, "PBEsol": -17.4}, "core's_part_of_a_in_HSE06_MHz": 14.3, "axial_b_MHz": {"HSE06": -17.0, "DD-PBE0": -17.1, "r²SCAN": -18.7, "PBEsol": -18.2}, "principal_values_in_HSE06_MHz": [-57.0, -6.2, -5.8], "axis_of_b_in_HSE06": "-0.23 -0.32 0.92", "quadrupole_coupling_eQVzz/h_MHz": {"HSE06": 1.12, "DD-PBE0": 1.11, "r²SCAN": 1.1, "PBEsol": 1.09}, "η_in_HSE06": 0.29}, {"nucleus": "¹⁷⁷Hf", "count": 1, "place_Å": "1.70 0.36 -1.29", "from_the_nearest_atom_with_the_most_spin_Å": 2.17, "neighbours": "8 O at 2.08 to 2.28 Å", "spin_on_each_atom": {"HSE06": -0.013, "DD-PBE0": -0.012, "r²SCAN": -0.012, "PBEsol": -0.009}, "spin_in_its_sphere_in_HSE06": {"p": -0.001, "d": -0.012}, "isotropic_a_MHz": {"HSE06": -16.7, "DD-PBE0": -16.1, "r²SCAN": -15.5, "PBEsol": -12.6}, "axial_b_MHz": {"HSE06": -0.45, "DD-PBE0": -0.43, "r²SCAN": -0.41, "PBEsol": -0.29}, "principal_values_in_HSE06_MHz": [-17.6, -16.6, -15.9]}, {"nucleus": "¹⁷⁷Hf", "count": 1, "place_Å": "1.18 -2.02 1.49", "from_the_nearest_atom_with_the_most_spin_Å": 2.77, "neighbours": "8 O at 2.04 to 2.77 Å", "spin_on_each_atom": {"HSE06": -0.004, "DD-PBE0": -0.003, "r²SCAN": -0.002, "PBEsol": 0.001}, "spin_in_its_sphere_in_HSE06": {"p": 0.001, "d": -0.005}, "isotropic_a_MHz": {"HSE06": 4.39, "DD-PBE0": 4.7, "r²SCAN": 5.36, "PBEsol": 6.34}, "axial_b_MHz": {"HSE06": 1.69, "DD-PBE0": 1.76, "r²SCAN": 1.9, "PBEsol": 2.35}, "principal_values_in_HSE06_MHz": [7.77, 3.15, 2.24], "axis_of_b_in_HSE06": "0.37 -0.44 0.82"}, {"nucleus": "¹⁷⁷Hf", "count": 1, "place_Å": "-1.32 2.84 -0.76", "from_the_nearest_atom_with_the_most_spin_Å": 3.22, "neighbours": "7 O at 2.05 to 2.26 Å", "spin_on_each_atom": {"HSE06": -0.002, "DD-PBE0": -0.002, "r²SCAN": -0.001, "PBEsol": 0.001}, "spin_in_its_sphere_in_HSE06": {"d": -0.002}, "isotropic_a_MHz": {"HSE06": -5.72, "DD-PBE0": -5.61, "r²SCAN": -6.37, "PBEsol": -5.48}, "axial_b_MHz": {"HSE06": 0.38, "DD-PBE0": 0.4, "r²SCAN": 0.44, "PBEsol": 0.53}, "principal_values_in_HSE06_MHz": [-6.34, -5.86, -4.95], "axis_of_b_in_HSE06": "-0.31 -0.55 0.78"}, {"nucleus": "¹⁷⁷Hf", "count": 1, "place_Å": "-0.89 0.67 -3.41", "from_the_nearest_atom_with_the_most_spin_Å": 3.58, "neighbours": "7 O at 2.04 to 2.29 Å", "spin_on_each_atom": {"HSE06": -0.003, "DD-PBE0": -0.003, "r²SCAN": -0.003, "PBEsol": -0.002}, "spin_in_its_sphere_in_HSE06": {"d": -0.003}, "isotropic_a_MHz": {"HSE06": -4.85, "DD-PBE0": -4.78, "r²SCAN": -5.68, "PBEsol": -5.05}, "axial_b_MHz": {"HSE06": -0.08, "DD-PBE0": -0.08, "r²SCAN": -0.06, "PBEsol": -0.07}, "principal_values_in_HSE06_MHz": [-5.0, -4.83, -4.7]}], "agreement_between_methods": {"about": "Each is against HSE06. The overlap is 1 − Σ|s − s′|/Σ(|s| + |s′|) over all atoms, and is 1 where their spins are the same. The counts and the mean are over the shells above that have a principal value of 5 MHz or more in HSE06, and the mean is of the changes' sizes, in the principal value whose axis lies nearest to that of HSE06's largest. DD-PBE0 has nearly HSE06's share of exact exchange in this host, so their agreement is little test.", "DD-PBE0": {"overlap_of_the_atoms'_spins": 0.99, "shells_with_the_same_sign_of_a": "8 of 8", "same_strongest_shell": true, "mean_change_in_the_largest_principal_value_percent": 3}, "r²SCAN": {"overlap_of_the_atoms'_spins": 0.95, "shells_with_the_same_sign_of_a": "8 of 8", "same_strongest_shell": true, "mean_change_in_the_largest_principal_value_percent": 10}, "PBEsol": {"overlap_of_the_atoms'_spins": 0.91, "shells_with_the_same_sign_of_a": "8 of 8", "same_strongest_shell": true, "mean_change_in_the_largest_principal_value_percent": 17}}, "host_crystal": {"space_group": "P2_1/c", "primitive_cell_Å": ["5.1136 0.0000 -0.0068", "0.0000 5.1816 0.0000", "-0.8647 0.0000 5.2237"], "supercell_matrix": [[-1, 2, -1], [1, 2, 1], [2, -1, -1]], "nearest_image_Å": 12.4}, "run_times": ["a rough start in PBEsol or PBEsol+U, an HSE06 relaxation, and the couplings in HSE06 and then in the three other methods, in VASP (145 atoms): 10,024 s on 16 vCPUs (AMD EPYC)."]}